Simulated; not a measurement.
{"formula": "Ca3LaAl8", "space_group": "P3m1", "property": "optical response and colour of a metal", "method": {"name": "r²SCAN", "program": "dft", "known_error": "In our tests on 21 metals, its reflectance near 633 nm missed the measured one by 4 percentage points in the median, but by 19 to 28 in copper, TiN and AuAl₂, and in an earlier test by 38 in VN."}, "notes": ["The spectrum is that of independent particles, without local fields or spin–orbit coupling. The free electrons' damping isn't calculated, but taken as 0.1 eV. The transitions between bands are smeared by 0.1 eV, and their lifetimes, which would smooth peaks and dips, are left out.", "A reflectance is a flat surface's at normal incidence, and the colour is that of its mirror reflection in daylight. They and ε are means over polarisations. The film is free-standing and has that mean ε, and the sunlight is AM1.5G. The sphere is far smaller than the wavelength, and a value for a range is a mean over photon energy.", "r²SCAN misplaces the f levels of La, so the transitions from or to them are unreliable.", "The lowest plasmon is taken as the first energy at which ε₁ rises through zero with an ε₂ under 2, or under 5 if that zero is sharp. The strongest peak of energy loss can lie far higher. Over 8 eV ε₁ often grazes zero, so the plasmon can be many eV wide, and another zero could have counted. Its energy hasn't been tested against measurement."], "caution": "The crystal's structure or ground state is in some doubt; see the notes after the results.", "structure": {"cell": {"a": 5.675, "c": 9.285}, "sites": [["Ca", "1a", 0, 0, 0], ["Ca", "1a", 0, 0, 0.3647], ["Ca", "1b", "1/3", "2/3", 0.497], ["La", "1b", "1/3", "2/3", 0.8638], ["Al", "1c", "2/3", "1/3", 0.4255], ["Al", "1c", "2/3", "1/3", 0.9309], ["Al", "3d", 0.4973, 0.5027, 0.1821], ["Al", "3d", 0.836, 0.164, 0.6796]], "relaxed_in": "r²SCAN", "starting_structure": "a calculated one from the Alexandria database"}, "values": {"unscreened_plasma_energy_of_free_electrons_eV": 3.78, "polarisation_of_plasmon_and_onset": "none, as they are those of the mean ε", "lowest_plasmon_eV": 13.15, "interband_onset_eV": null, "reflectance_percent": {"450 nm": 61, "550 nm": 61, "633 nm": 61, "650 nm": 61}, "permittivity_at_633_nm": {"ε1": -5.3, "ε2": 22}, "interband_ε2": {"0.5 eV": 111, "0.75 eV": 67, "1 eV": 36, "1.25 eV": 26, "1.5 eV": 24, "2 eV": 22, "3 eV": 14, "5 eV": 5.5}, "plasmonic_quality_−ε1/ε2_at_633_nm": 0.24, "colour_CIELAB": {"L*": 82, "a*": 1, "b*": 0, "C*": 1}, "sunlight_absorbed_by_an_opaque_piece_percent": 34, "daylight_through_a_10_nm_film_percent": 21, "width_of_hyperbolic_range_eV": 0.0, "absorption_of_a_small_sphere_in_water_um2_per_um3": {"400 to 700 nm": 14, "700 to 1350 nm": 4.9}, "mean_interband_ε2_from_800_to_2500_nm": 47}, "ground_state": {"method": "r²SCAN", "program": "dft", "energy_above_hull_meV_per_atom": 20, "magnetic_order": "none"}, "notes_on_the_results": {"notes": ["With the transitions between bands, the lowest plasmon lies at 13.15 eV, where the mean ε₁ rises through zero and ε₂, with the free electrons' part, is 0.12.", "The mean ε₂ of the transitions between bands is already over 1 at 0.3 eV, the lowest energy that is looked at, so no onset is given. A clear window, in which it stays under 1 just above the plasmon, is looked for only where the plasmon lies under 5 eV.", "At 633 nm, depending on the polarisation, it reflects 59% across c and 63% along c, a contrast of 4 points.", "The absorption of a small sphere of it in water has no strong, clear peak between 0.5 and 5 eV, but rises to 92 μm² per μm³ by 5 eV. The sphere's plasmon needs ε₁ near −3.5 and a small ε₂.", "The remaining notes are on the crystal's structure and ground state.", "Another structure of this formula, one built by analogy with a form of Ca₃GdAl₈, in space group R3m, lies 16 meV per atom below the crystal."]}, "run_times": {"this_property": ["r²SCAN single point with independent-particle optics (12 atoms, 288 k-points, 136 bands, k·p interpolation between the k-points): 99 s on 4 vCPUs (AMD EPYC)."]}}